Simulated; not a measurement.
{"formula": "La2AsSe", "space_group": "I4_1/amd", "property": "optical response and colour of a metal", "method": {"name": "r²SCAN+rVV10", "program": "dft", "known_error": "In our tests on 21 metals, its reflectance near 633 nm missed the measured one by 4 percentage points in the median, but by 19 to 28 in copper, TiN and AuAl₂, and in an earlier test by 38 in VN."}, "notes": ["The spectrum is that of independent particles, without local fields or spin–orbit coupling. The free electrons' damping isn't calculated, but taken as 0.1 eV. The transitions between bands are smeared by 0.1 eV, and their lifetimes, which would smooth peaks and dips, are left out.", "A reflectance is a flat surface's at normal incidence, and the colour is that of its mirror reflection in daylight. They and ε are means over polarisations. The film is free-standing and has that mean ε, and the sunlight is AM1.5G. The sphere is far smaller than the wavelength, and a value for a range is a mean over photon energy.", "r²SCAN+rVV10 misplaces the f levels of La, so the transitions from or to them are unreliable.", "The lowest plasmon is taken as the first energy at which ε₁ rises through zero with an ε₂ under 2, or under 5 if that zero is sharp. The strongest peak of energy loss can lie far higher."], "values": {"unscreened_plasma_energy_of_free_electrons_eV": 4.18, "least_unscreened_plasma_energy_over_polarisations_eV": 3.99, "polarisation_of_plasmon_and_onset": "none, as they are those of the mean ε", "lowest_plasmon_eV": 1.45, "interband_onset_eV": null, "width_of_clear_window_above_plasmon_eV": 0.4, "reflectance_percent": {"450 nm": 26, "550 nm": 26, "633 nm": 19, "650 nm": 18}, "permittivity_at_633_nm": {"ε1": 6.2, "ε2": 1.7}, "interband_ε2": {"0.5 eV": 3.7, "0.75 eV": 0.99, "1 eV": 0.4, "1.25 eV": 0.23, "1.5 eV": 0.26, "2 eV": 1.7, "3 eV": 4.8, "5 eV": 7.2}, "colour_CIELAB": {"L*": 57, "a*": -8, "b*": -2, "C*": 8}, "sunlight_absorbed_by_an_opaque_piece_percent": 59, "daylight_through_a_10_nm_film_percent": 62, "width_of_hyperbolic_range_eV": 0.0, "absorption_of_a_small_sphere_in_water_um2_per_um3": {"400 to 700 nm": 9.5, "700 to 1350 nm": 21}, "mean_interband_ε2_from_800_to_2500_nm": 0.79}, "structure": {"origin_choice": 2, "cell": {"a": 6.121, "c": 12.278}, "sites": [["La", "8e", 0, 0.25, 0.121], ["As", "4a", 0, 0.75, 0.125], ["Se", "4b", 0, 0.25, 0.375]], "relaxed_in": "r²SCAN+rVV10", "starting_structure": "a guess, made by putting other elements into another crystal's structure, and relaxing or resizing it with learned potentials"}, "ground_state": {"method": "r²SCAN+rVV10", "program": "dft", "energy_above_hull_meV_per_atom": 0, "magnetic_order": "none"}, "notes_on_the_results": {"notes": ["The free electrons' plasma energy is 4.18 eV (4.3 across c and 4.0 along c). With the transitions between bands, the lowest plasmon lies at 1.45 eV, where the mean ε₁ rises through zero and ε₂, with the free electrons' part, is 0.82. By axis, the lowest plasmons are: 1.44 eV across c and 1.46 eV along c.", "Up to 8 eV, the mean ε₂ of the transitions between bands has local peaks of 6.1 at 2.6 eV and 9.4 at 6.3 eV. It is already over 1 at 0.3 eV, the lowest energy that is looked at, so no onset is given. But it falls under 1 higher up. Counting only energies below 5 eV, it stays there longest from 0.75 eV, and that stretch ends at 1.85 eV. It stays under 1 from the plasmon up to 1.85 eV, which is a clear window of 0.40 eV.", "Between 0.5 and 5 eV, a small sphere of it in water absorbs with its most prominent peak at 1.26 eV, where its cross-section for each volume is 120 μm² per μm³ and ε is −3.5 + 1.1i. The sphere's plasmon needs ε₁ near −3.5 and a small ε₂.", "From 6.36 eV to 6.47 eV, ε₁ is negative for one polarisation and positive for another. But to count as hyperbolic it has to be larger in size than ε₂ in both, and no such range is 0.05 eV wide. Within that stretch it comes nearest at 6.43 eV, where ε is 0.33 + 9.5i across c and −0.26 + 9.0i along c."]}, "run_times": {"this_property": ["r²SCAN+rVV10 single point with independent-particle optics (8 atoms, 245 k-points, 167 bands, k·p interpolation between the k-points): 59 s on 4 vCPUs (AMD EPYC)."]}}